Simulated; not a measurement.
{"formula": "CuInTe2", "space_group": "P-4m2", "property": "shifts of the vibrations at Γ with pressure", "method": {"name": "harmonic modes at Γ, from force constants by displacements in r²SCAN+rVV10, in cells with 1% less and more volume, with the shape and atoms relaxed", "program": "The DFT code, with our own scripts for the modes and their slopes", "known_error": "In our tests on 14 insulators without moments, half of 62 measured slopes, all under 10 cm⁻¹ per GPa, were met within 0.4, and nine in ten within 1.1."}, "notes": ["A Grüneisen parameter is −d ln ν/d ln V, and a slope is that times the frequency over the bulk modulus, both at zero pressure and 0 K.", "Under 50 cm⁻¹ neither a Grüneisen parameter nor a slope counts as a value, since a small error in the forces can change them much.", "In our tests, two codes' Grüneisen parameters differed by up to 0.15 for lines above 170 cm⁻¹, and mostly by up to 0.4 for those from 90 to 150, and none under 90 was compared. For a line near 90 cm⁻¹ that pressure softens fast, they were −5.9 and −4.4.", "Polar modes are taken at their transverse frequencies.", "The values leave out spin–orbit coupling.", "The remaining notes are on the crystal's structure and ground state.", "The ground state's two gaps alone don't show whether spin–orbit coupling has inverted the bands.", "r²SCAN+rVV10 puts Cu's and Ag's filled d levels too high, so such a compound's gap is typically 0.6 to 1.1 eV too narrow, and can close.", "With spin–orbit coupling a gap in r²SCAN+rVV10 is usually too narrow, unless the bands are inverted, so it needn't be nearer the real one than the gap without."], "structure": {"cell": {"a": 4.39, "c": 6.194}, "sites": [["Cu", "1a", 0, 0, 0], ["In", "1c", 0.5, 0.5, 0.5], ["Te", "2g", 0, 0.5, 0.217]], "relaxed_in": "r²SCAN+rVV10", "starting_structure": "a calculated one from the Materials Project"}, "values": {"highest_mode_slope_cm-1_per_GPa": 4.7, "highest_mode_gruneisen_parameter": 1.36, "least_gruneisen_parameter_of_modes_from_50_cm-1": 1.36, "modes": [{"frequency_cm-1": 46, "symmetry": "E", "allowed_in": "Raman and infrared", "gruneisen_parameter": null, "slope_cm-1_per_GPa": null, "kinetic_energy_and_motion": "Te 49%, In 27%, Cu 24%"}, {"frequency_cm-1": 136, "symmetry": "B2", "allowed_in": "Raman and infrared", "gruneisen_parameter": 2.1, "slope_cm-1_per_GPa": 5.5, "kinetic_energy_and_motion": "Cu 85%; stretches Cu–Te"}, {"frequency_cm-1": 141, "symmetry": "A1", "allowed_in": "Raman", "gruneisen_parameter": 1.6, "slope_cm-1_per_GPa": 4.2, "kinetic_energy_and_motion": "Te 100%"}, {"frequency_cm-1": 162, "symmetry": "E", "allowed_in": "Raman and infrared", "gruneisen_parameter": 1.6, "slope_cm-1_per_GPa": 4.9, "kinetic_energy_and_motion": "Te 49%, In 44%"}, {"frequency_cm-1": 168, "symmetry": "E", "allowed_in": "Raman and infrared", "gruneisen_parameter": 2.7, "slope_cm-1_per_GPa": 8.7, "kinetic_energy_and_motion": "Cu 55%, Te 43%; stretches Cu–Te"}, {"frequency_cm-1": 182, "symmetry": "B2", "allowed_in": "Raman and infrared", "gruneisen_parameter": 1.36, "slope_cm-1_per_GPa": 4.7, "kinetic_energy_and_motion": "In 67%, Te 33%"}], "bulk_modulus_GPa": 52, "percent_change_of_axes_for_1_percent_of_volume": {"a": 0.35, "c": 0.31}}, "measured": ["Measured on InCuTe2 (I-42d): bulk modulus 36 GPa.", "Measured on InCuTe2 (I-42d): bulk modulus 45.4 GPa."], "ground_state": {"method": "r²SCAN+rVV10", "program": "dft", "energy_above_hull_meV_per_atom": 0, "magnetic_order": "none"}, "notes_on_the_results": {"notes": ["A separate calculation of its harmonic spectrum, by frozen waves, found no imaginary mode at its own wavevectors."]}, "run_times": {"this_property": ["r²SCAN+rVV10 relaxation in a fixed cell, 5 runs (4 atoms, 288 k-points): from 7 s (1 step) to 11 s (3 steps) on 4 vCPUs (AMD EPYC), summing to 42 s.", "r²SCAN+rVV10 finite-difference Γ-point phonons with their ground state, 4 runs (4 atoms): from 24 s (288 k-points) to 3.5 min (1,280 k-points) on 16 vCPUs (Intel Xeon), summing to 8.6 min.", "Together these used 2.3 vCPU-hours."]}}